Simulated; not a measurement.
{"formula": "SrCaZnBi2", "space_group": "Cmc2_1", "property": "pair of antisites", "of": {"defect": "Ca and Sr on each other's sites", "charge": 0}, "method": {"name": "r²SCAN+rVV10 supercell, relaxed in a fixed cell", "program": "dft", "known_error": "It wasn't checked against measurement; in our tests larger cells changed it by up to 0.52 eV, and may change it by more where the two atoms aren't neighbours or leave their sites."}, "notes": ["Two nearby atoms of unlike elements, from among Bi, Ca, Sr and Zn, were exchanged in a supercell of 60 atoms that repeats every 13.5 Å, and all atoms were relaxed in the fixed cell.", "Only the neutral defect was calculated, though in a crystal with a gap a charged one may cost less.", "An element's sites are numbered in the order in which the structure lists them.", "The values leave out spin–orbit coupling.", "The remaining notes are on the crystal's structure and ground state.", "Without spin–orbit coupling, the gap in r²SCAN+rVV10 of a compound of Pb, Bi or Po can be far wider than the real one, as it is in PbTe and Bi₂Te₃.", "With spin–orbit coupling a gap in r²SCAN+rVV10 is usually too narrow, so it needn't be nearer the real one than the gap without."], "values": {"energy_to_exchange_two_nearby_atoms_eV": 0.43}, "structure": {"cell": {"a": 4.693, "b": 17.901, "c": 7.327}, "sites": [["Sr", "4a", 0, 0.2024, 0], ["Ca", "4a", 0, 0.0142, 0.2841], ["Zn", "4a", 0, 0.4105, 0.124], ["Bi", "4a", 0, 0.1637, 0.5214], ["Bi", "4a", 0, 0.4341, 0.5093]], "relaxed_in": "r²SCAN+rVV10", "starting_structure": "a calculated one, made by putting other elements into a structure from the Materials Project or the Crystallography Open Database and relaxing it with the learned potential PET-OMat"}, "ground_state": {"method": "r²SCAN+rVV10", "program": "dft", "energy_above_hull_meV_per_atom": 0, "magnetic_order": "none"}, "notes_on_the_results": {"notes": ["The cheapest pair that stays exchanged is Ca–Sr (3.96 Å), whose exchange takes 0.43 eV.", "The mean distance to the atoms that were nearest to each site goes from 3.21 to 3.27 Å with Sr on Ca's site (2 Zn and 5 Bi) and from 3.41 to 3.34 Å with Ca on Sr's site (5 Bi).", "The crystal's gap in r²SCAN+rVV10 is 0.27 eV, and the swap leaves no level deep in it, and no free electrons or holes.", "A learned potential (PET-OMat) gave DFT its first guesses, and found no other low minimum by pushing the atoms around this pair, leaving aside any in which it goes back. Also relaxed: Ca–Sr (4.19 Å), at the same energy; Bi1–Zn (5.29 Å), 3.23 eV higher; Bi1–Zn (5.88 Å), 3.24 eV higher; Bi1–Sr (3.88 Å), 5.33 eV higher. Bi1–Sr (3.36 Å), Bi1–Zn (2.80 Å), Bi2–Ca (3.21 Å) and Bi1–Sr (3.57 Å) don't count, since on relaxing one of the two atoms goes back to its own site. Further pairs were relaxed only with that potential, which puts Ca–Zn (3.21 Å), Ca–Zn (3.68 Å), Bi2–Zn (2.85 Å) and 6 more higher, though it can misrank them."]}, "run_times": {"this_property": ["The learned potential PET-OMat, relaxations of a supercell with an antisite pair, 2 runs (60 atoms): 45 s (3 defect positions) and 65 s (15 defect positions) on 16 vCPUs.", "r²SCAN+rVV10 relaxation in a fixed cell, 13 runs (60 atoms, 8 k-points): from 39 s (4 steps) to 5.8 min (34 steps) on 16 vCPUs (AMD EPYC), summing to 26 min.", "r²SCAN+rVV10 single point, 22 runs (60 atoms): from 50 s (8 k-points, spin-polarised) to 6.2 min (3×3×3 k-mesh, spin-polarised) on 16 vCPUs (AMD EPYC), summing to 35 min.", "r²SCAN+rVV10 single point, 2 runs (10 atoms): 16 s (48 k-points) and 28 s (162 k-points) on 4 vCPUs (AMD EPYC).", "Together these used 17 vCPU-hours.", "Its runs, timed or not, include those on the perfect crystal."]}}